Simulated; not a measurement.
{"formula": "ZnInGaO4", "space_group": "R3m", "property": "point defect", "of": {"defect": "Si on O's site", "site": ["O", "3a", 0, 0, 0.9235]}, "method": {"name": "DD-RSH-CAM supercell at one k-point, with the atoms relaxed from where r²SCAN left them after a search in PBEsol, and corrected for its size, with r²SCAN's changes of energy in a larger supercell of 175 atoms", "program": "VASP 6.6.1, with our DFT code for the band gap and the permittivities, and pydefect 0.10.1 for the correction", "known_error": "This sort of defect wasn't checked systematically, but donors' levels deeper than 0.1 eV were 0.4 eV from measured ones on average, and anion vacancies' 0.2 eV; those tests had no larger supercell and no relaxation in the hybrid. This method failed a later check on impurities of many sorts, though it would have passed without the cases in Ge. It missed 6 of 24 measured levels, and we allowed at most a fifth. With each missed one put at a band edge, it was off by 19% of the gap on average, and a guess of mid-gap by 28%. That leaves out 82 more, which it hadn't settled or hadn't been run for. Of the 17 in hosts other than Ge it missed 3, and was off by 14%, against that guess's 25%."}, "notes": ["VASP then relaxed the perfect cell and eight of the defect's structures in DD-RSH-CAM, on the same lattice. The perfect cell's atoms moved by up to 0.02 Å, which gained 0.05 eV, and the defect's structures were given the same moves beforehand. The valence-band top is the perfect cell's highest level, moved by r²SCAN's step from its k-point to the true top. The gap of 4.47 eV is DD-RSH-CAM's by our DFT code on r²SCAN's structure, plus the 0.05 eV by which relaxing widened it at the cell's k-point. DD-RSH-CAM's share of exact exchange falls from 100% at short range to 24% at long range, which is the inverse of the crystal's electronic permittivity, and is half way between at 0.3 Å.", "In our tests on nine oxides of Zn, Cd or main-group metals, DD-RSH-CAM's gap was always wider than the measured one, by 0.7 eV on average. So this gap may be too wide, and levels may lie nearer one edge or both than is given.", "The remaining notes are on the crystal's structure and ground state.", "The gap of an oxide of Zn, Cd, In or tetravalent Sn in r²SCAN is often half the real one."], "caution": "Some of these results are doubtful; see the notes after them.", "values": {"host_band_gap_eV": 4.47, "stable_charges": null, "transition_levels": [{"charges": "+4/+2", "above_valence_band_eV": null, "below_conduction_band_eV": null}, {"charges": "+2/+1", "above_valence_band_eV": null, "below_conduction_band_eV": null}, {"charges": "+1/0", "above_valence_band_eV": null, "below_conduction_band_eV": null}]}, "structure": {"cell": {"a": 3.311, "c": 25.764}, "sites": [["Zn", "3a", 0, 0, 0], ["In", "3a", 0, 0, 0.2157], ["Ga", "3a", 0, 0, 0.4316], ["O", "3a", 0, 0, 0.0977], ["O", "3a", 0, 0, 0.3553], ["O", "3a", 0, 0, 0.5074], ["O", "3a", 0, 0, 0.9235]], "relaxed_in": "r²SCAN", "starting_structure": "a calculated one from the Materials Project"}, "ground_state": {"method": "r²SCAN", "program": "our DFT code", "energy_above_hull_meV_per_atom": 22, "magnetic_order": "none"}, "notes_on_the_results": {"notes": ["Charges from +4 to −2 were calculated, in a supercell of 63 atoms whose images lie 9.9 Å apart. There, at one mean-value k-point, away from Γ, VASP relaxed 101 defect structures with PBEsol, and then, with r²SCAN, the best at each charge that the defect held. A relaxation stops, often at its first step in the second functional, once it is predicted to gain under 4 meV more in the first or 8 meV in the second, and that gain is counted. One that runs out of steps may have up to 50 meV left. The size correction (after Kumagai and Oba) uses a static permittivity of 9.4 to 13.0 by axis. Each of three sites of O had its own search through the charges. The numbers here are for the site O4, on which the defect costs least in r²SCAN, to within 0.05 eV, at a charge of +2. Of the four sites that O has, only three were calculated.", "With r²SCAN, VASP also relaxed the states that are stable or nearly so in a larger supercell, of 175 atoms whose images lie 12.8 Å apart, and corrected them likewise. That changed their energies by −0.02 eV at +4 and +0.21 eV at +2. DD-RSH-CAM wasn't run in that cell, and its energies at those charges are given the same changes.", "As the Fermi level rises through the gap, the defect's charge seems to go from +4 to +2, then +1, then 0. (+4/+2) isn't settled: at a charge of +3, no state was found that holds its electron, but with a calculated band mass of 0.23 free-electron masses that would be bound too tightly for a hydrogen-like model. Whatever that state's energy, the charges +4 and +2 cross 4.11 eV above the valence-band top and 0.36 eV below the conduction-band bottom. The charge of +2 may not be stable at all, since the state at a charge of +3 may lie lower. (+2/+1) is shallow: no deeper state of its electron was found, and a hydrogen-like model with a calculated band mass of 0.23 free-electron masses binds it by roughly 0.11 eV. (+1/0) is shallow: no deeper state of its electron was found, and a hydrogen-like model with a calculated band mass of 0.23 free-electron masses binds it by roughly 0.029 eV. No negative state was found to be stable in the gap (though the crossing (+2/−1) lies only 0.47 eV inside the conduction band).", "Counting from the valence-band top, the study from r²SCAN's energies, in HSE06's gap of 3.0 eV, has (+4/+3) not settled; (+3/+2) not settled; (+2/+1) not settled; (+1/0) not settled. Not all of that study's levels are settled.", "At a charge of +2, it has 3 O at 1.63 to 1.66 Å and 1 In at 2.36 Å, where O had 1 Zn at 1.99 Å and 3 In at 2.18 Å (of which 1 Zn is now 2.95 Å away and 2 In are now 3.80 to 4.03 Å away), and lies 2.4 Å off the site, and one In atom has moved 0.9 Å off its site. At a charge of +4, it has 4 O at 1.61 to 1.66 Å, where O had 1 Zn at 1.99 Å and 3 In at 2.18 Å (of which 1 Zn is now 5.20 Å away and 3 In are now 2.78 to 3.65 Å away), and lies 3.1 Å off the site, and one In atom has moved 1.4 Å off its site.", "The defect's own relaxation in DD-RSH-CAM gained 0.07 eV at +4, 0.12 eV at +3, 0.16 eV at +2, 0.13 eV at +1, 0.11 eV at 0, 0.05 eV at −1 and 0.02 eV at −2.", "The levels on the other sites are only for information, and are from r²SCAN's energies in the first supercell, counted from HSE06's valence-band top. On O1 it costs 1.40 eV more in mid-gap, and has (+4/+2) at 2.26 eV; (+2/+1) not settled; (+1/0) not settled. On O2 it costs 0.62 eV more in mid-gap, and has (+4/+3) not settled; (+3/+2) not settled; (+2/+1) not settled; (+1/0) not settled, though that isn't settled. On O2 the levels aren't settled, since at a charge of +4 and +2 the whole cell rearranged. Started from the same rearrangement, the perfect supercell gains nothing that matters in PBEsol, so the rearrangement is the defect's own, and reaches too far for this cell. So a lower state on another site may have been missed.", "These further numbers aren't settled. Another state at a charge of +3 isn't counted, since some of the charge is in a band. If it is counted, then by DD-RSH-CAM's own states, at +4, +3, +2, +1, 0, −1 and −2, (+4/+3) lies 0.48 eV below the conduction-band bottom, and (+3/+2) lies 0.25 eV below the conduction-band bottom. The energy of so spread an electron depends on the cell. At its one k-point, the perfect crystal's lowest empty level lies 0.99 eV above the conduction-band bottom, and the electron gains up to 0.48 eV by exchange with itself.", "No charge more positive than +4 was calculated, though it may reach one, so a level may be missing. At a charge of +2 and +4 it has moved so far that it is really an interstitial beside a vacancy. Only the nearest neighbours are listed, so longer bonds may be left out. An element's sites are numbered in the order in which the structure lists them.", "This defect has settled charges or levels only in r²SCAN, so no other functional confirms them."]}, "run_times": {"this_property": ["Our DFT code, r²SCAN DFPT permittivity and Born charges with their ground state (7 atoms, 256 k-points, further k-points of its own for the field's response): 12 s on 16 vCPUs (AMD EPYC).", "Our DFT code, RPA@r²SCAN dielectric matrix at one q-point with its ground state (7 atoms, 16 k-points, 732 empty bands, 150 eV screening cutoff): 9 s on 4 vCPUs (AMD EPYC).", "Our DFT code, DD-RSH-CAM single point (7 atoms, 121 k-points): 15 s on 16 vCPUs (AMD EPYC).", "Our DFT code, DD-RSH-CAM's screened stand-in single point with band energies (7 atoms, 121 k-points, bands at 3 k-points): 36 s on 16 vCPUs (AMD EPYC).", "Our DFT code, r²SCAN single point (7 atoms, 121 k-points): 4 s on 4 vCPUs (AMD EPYC).", "Our DFT code, HSE06 single point with band energies (7 atoms, 121 k-points, bands at 3 k-points): 31 s on 16 vCPUs (AMD EPYC).", "Our DFT code, r²SCAN single point with band energies (7 atoms, 432 k-points, bands at 4 k-points): 5 s on 4 vCPUs (AMD EPYC).", "Our DFT code, r²SCAN DFPT Γ-point phonons, permittivity and Born charges with their ground state (7 atoms, 256 k-points, further k-points of its own for the field's response): 15 s on 16 vCPUs (AMD EPYC).", "pydefect, finite-size charge corrections, 112 runs: 2 to 4 s each on 4 vCPUs, summing to 4.9 min.", "Its runs, timed or not, include those on the perfect crystal, and the semilocal search for the defect's structures."]}}